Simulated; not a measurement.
{"formula": "La4AgGeO", "space_group": "Cmcm", "property": "relaxed structure and formation energy", "method": {"name": "r²SCAN", "program": "dft", "known_error": "On alloys and other crystals with few anions or none in our tests, it missed measured formation enthalpies by 0.05 eV per atom and volumes by 1.5% on average. Its competing phases and elements may have used any of our builds. Put on one zero, their energies agreed within 0.13 meV per atom in nine of ten, but about one magnetic run in fifty ended in another state."}, "notes": ["A learned potential took the relaxation's first steps, and DFT finished it. No distortion of lower symmetry was looked for, except any that an order of spins or orbitals brings, so the crystal may be unstable against one.", "The hull is built from a list of measured and predicted phases of these elements, in the same method. Most of those were relaxed by a learned potential and then loosely by DFT, which in a few left the potential's cell as it was.", "In our tests the cohesive energies of 22 transition metals missed by 0.4 eV per atom on average, and a compound carries its elements' errors in proportion.", "The states at the Fermi level are averaged over about 0.1 eV.", "A label such as La1 counts that element's sites, in the structure's order.", "The formation energy is relative to double hcp La, fcc Ag, diamond Ge and O₂ molecules.", "Our list of phases has no other structure of this formula, so none was compared."], "structure": {"cell": {"a": 6.938, "b": 15.97, "c": 6.929}, "sites": [["La", "4c", 0, 0.069, 0.25], ["La", "4c", 0, 0.4316, 0.25], ["La", "8d", 0.25, 0.25, 0], ["Ag", "4c", 0, 0.6173, 0.25], ["Ge", "4c", 0, 0.8816, 0.25], ["O", "4c", 0, 0.2545, 0.25]], "relaxed_in": "r²SCAN", "before_relaxation": {"source": "a calculated one from the Alexandria database", "space_group": "Cmcm", "cell": {"a": 6.936, "b": 16.032, "c": 6.943}, "sites": [["La", "4c", 0, 0.0692, 0.25], ["La", "4c", 0, 0.4295, 0.25], ["La", "8d", 0.25, 0.25, 0], ["Ag", "4c", 0, 0.6166, 0.25], ["Ge", "4c", 0, 0.8813, 0.25], ["O", "4c", 0, 0.2552, 0.25]]}}, "values": {"formation_energy_eV_per_atom": -1.211, "energy_above_hull_meV_per_atom": 74, "cohesive_energy_eV_per_atom": 4.83, "band_gap_eV": 0.0, "states_at_fermi_level_per_eV_per_atom": 0.63, "unenhanced_sommerfeld_coefficient_mJ_per_K2_per_mol_of_atoms": 1.47, "density_g_per_cm3": 6.51, "volume_Å3_per_atom": 27.42, "magnetic_order": "none", "dimensions_of_bonding": 3, "is_polar": false, "nearest_neighbours_Å": {"La–O": 2.45, "La–Ag": 2.97, "La–Ge": 2.99}, "neighbours": {"La1": "1 O at 2.96 Å, 3 Ge (1 at 2.99 and 2 at 3.55 Å), 2 Ag at 3.55 Å and 4 La at 3.79 Å", "La2": "1 O at 2.83 Å, 3 Ag (1 at 2.97 and 2 at 3.55 Å), 2 Ge at 3.56 Å and 4 La at 3.80 Å", "La3": "2 O at 2.45 Å (180° apart), 2 Ge at 3.23 Å, 2 Ag at 3.24 Å and 8 La at 3.46 to 3.80 Å", "Ag": "9 La (1 at 2.97, 4 at 3.24 and 4 at 3.55 Å)", "Ge": "9 La at 2.99 to 3.56 Å", "O": "6 La (4 at 2.45, 1 at 2.83 and 1 at 2.96 Å) [OLa₆ octahedron, uneven bonds]"}, "lowest_mixture_of_other_formulas": [{"formula": "La7Ge3", "space_group": "P6_3mc", "share_of_atoms": 0.476, "formation_energy_eV_per_atom": -0.696, "structure_is_from": "Alexandria"}, {"formula": "LaAg", "space_group": "Pnma", "share_of_atoms": 0.286, "formation_energy_eV_per_atom": -0.268, "structure_is_by_analogy": true}, {"formula": "La2O3", "space_group": "P-3m1", "share_of_atoms": 0.238, "formation_energy_eV_per_atom": -3.683, "structure_is_from": "the Materials Project"}], "energy_above_that_mixture_meV_per_atom": 74}, "notes_on_the_results": {"notes": ["No lower state came from starting with parallel or opposed spins."]}, "run_times": {"relaxation_and_ground_state": ["The learned potential PET-MAD, first guess at the structure, which DFT may not use (14 atoms): 13 s on 4 vCPUs (AMD EPYC).", "r²SCAN single point, 3 runs (14 atoms): from 17 s (90 k-points, light settings) to 77 s (36 k-points, spin-polarised) on 4 vCPUs (Intel Xeon), summing to 2.0 min.", "r²SCAN single point, 9 runs: from 21 s (14 atoms, 90 k-points, spin-polarised, light settings) to 81 s (28 atoms, 48 k-points, spin-polarised, light settings) on 16 vCPUs (Intel Xeon), summing to 6.1 min.", "r²SCAN relaxation (14 atoms, 120 k-points, 5 steps): 28 s on 16 vCPUs (Intel Xeon).", "r²SCAN single point with band energies (14 atoms, 120 k-points, bands at 127 k-points): 31 s on 16 vCPUs (Intel Xeon).", "Together these used 2.0 vCPU-hours."]}}